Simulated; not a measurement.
{"formula": "Ag2In2Se3S", "space_group": "C2", "property": "point defect", "of": {"defect": "Sr on Ag's site"}, "method": {"name": "r²SCAN+rVV10 supercell at one k-point, searched from several starting structures in PBEsol, corrected for its size, and set against HSE06's band edges", "program": "VASP 6.6.1, with our DFT code for the band edges and the permittivity, and pydefect 0.10.1 for the correction", "known_error": "Twenty donors' levels were 0.15 eV from measured ones on average, but the seven deeper than 0.1 eV were 0.4 off and the worst 1.4; formation energies were 0.5 eV off for Schottky and Frenkel pairs, nearly all in halides, and a like calculation of neutral oxygen vacancies was 0.8 eV off."}, "notes": ["Charges from +1 to −1 were calculated, in a supercell of 48 atoms whose images lie 11.3 Å apart. There, at one mean-value k-point, away from Γ, VASP relaxed eight defect structures with PBEsol, and then, with r²SCAN+rVV10, the best at each charge that the defect held. A relaxation stops, often at its first step in the second functional, once it is predicted to gain under 4 meV more in the first or 8 meV in the second, and that gain is counted. One that runs out of steps may have up to 50 meV left. The size correction (after Kumagai and Oba) uses a static permittivity of 10.5 to 11.5 by axis.", "Only the nearest neighbours are listed, so longer bonds may be left out.", "The remaining notes are on the crystal's structure and ground state.", "r²SCAN+rVV10 puts Cu's and Ag's filled d levels too high, so such a compound's gap is typically 0.6 to 1.1 eV too narrow, and can close."], "caution": "Some of these results are doubtful; see the notes after them.", "structure": {"cell": {"a": 13.032, "b": 6.131, "c": 5.966, "beta": 117.44}, "sites": [["Ag", "4c", 0.1118, 0, 0.8065], ["In", "4c", 0.1266, 0.5084, 0.3721], ["Se", "2a", 0, 0.7637, 0], ["Se", "4c", 0.2403, 0.2386, 0.2365], ["S", "2b", 0, 0.292, 0.5]], "relaxed_in": "r²SCAN+rVV10", "starting_structure": "a calculated one, made by putting other elements into a structure from the Materials Project or the Crystallography Open Database and relaxing it with the learned potential PET-OMat"}, "values": {"host_band_gap_eV": 1.17, "stable_charges": [1, 0], "transition_levels": [{"charges": "+1/0", "above_valence_band_eV": 1.15, "below_conduction_band_eV": 0.01, "kind": "shallow donor"}], "formation_energy_with_fermi_level_at_valence_band_top_eV": {"+1": 0.55, "0": 1.7}, "formation_energy_with_fermi_level_in_mid_gap_eV": 1.13, "growth_for_these_energies": {"favours_the_defect": "most", "chemical_potentials_from_elements_at_0_K_eV": {"Sr": -4.58, "Ag": 0.0}, "in_equilibrium_with": ["elemental Ag", "solid AgInSe₂ from the Materials Project", "solid SrIn₂S₄ from the Materials Project"]}}, "ground_state": {"method": "r²SCAN+rVV10", "program": "our DFT code", "energy_above_hull_meV_per_atom": 2, "magnetic_order": "none"}, "notes_on_the_results": {"notes": ["Aligned by the mean electrostatic potential, HSE06's valence-band top lies 0.36 eV below r²SCAN+rVV10's, and its conduction-band bottom 0.22 eV above r²SCAN+rVV10's, whose gap is 0.58 eV with the supercell's settings. Unless it is said below, a deep level stays put while those edges move, so its depth changes by that edge's shift.", "The level (+1/0) is shallow: no deeper state of its electron was found by a search that began in PBEsol, and a hydrogen-like model with a calculated band mass of 0.12 free-electron masses binds it by roughly 0.013 eV.", "At a charge of +1, it has 1 S at 2.82 Å and 3 Se at 2.94 to 2.97 Å, where Ag had 1 S at 2.49 Å and 3 Se at 2.61 to 2.75 Å.", "These energies put the crystal 2 meV per atom above its competing phases of other formulas, which is within the functional's error, so it is taken as level with them, which narrows the chemical potentials' range or fixes them.", "At a charge of −1 the extra electrons spread widely from each of the search's usual starting structures that settled in PBEsol, whose conduction band lies too low. So four distorted starting structures were relaxed again at a k-point where that band lies 0.56 eV higher. The lowest structure that kept those electrons localised wasn't the best at that charge back at the usual k-point. A DX centre isn't ruled out."]}, "run_times": {"this_property": ["Our DFT code, r²SCAN single point, 2 runs (8 atoms): 6 s (50 k-points) and 24 s (200 k-points) on 4 vCPUs (AMD EPYC).", "Our DFT code, r²SCAN single point with band energies (8 atoms, 135 k-points, bands at 179 k-points): 15 s on 16 vCPUs (AMD EPYC).", "Our DFT code, r²SCAN single point with band energies, 2 runs (8 atoms): 18 s (135 k-points, bands at 5 k-points) and 23 s (5×5×5 k-mesh, bands at 4 k-points) on 4 vCPUs (AMD EPYC).", "Our DFT code, HSE06 single point (8 atoms, 75 k-points): 78 s on 16 vCPUs (AMD EPYC).", "Our DFT code, r²SCAN DFPT Γ-point phonons, permittivity and Born charges with their ground state (8 atoms, 200 k-points, further k-points of its own for the field's response): 2.3 min on 16 vCPUs (AMD EPYC).", "pydefect, finite-size charge corrections, 8 runs: 2 to 3 s each on 4 vCPUs (AMD EPYC), summing to 21 s.", "Its runs, timed or not, include those on the perfect crystal, and any on an element, but not those behind its hull of competing phases."]}}